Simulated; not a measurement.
{"formula": "Mg2CoNb2O8", "space_group": "C2/c", "property": "refractive index and optical absorption", "method": {"name": "r²SCAN+U by independent particles, moved to HSE06's gap, without excitons, local fields, phonons or spin–orbit coupling", "program": "dft", "known_error": "We have no test on magnets, and in our tests on 54 other crystals with direct gaps over 1.2 eV, it missed the refractive index measured below the gap by 3% on average."}, "notes": ["In a magnet one shift for all transitions is crude, and those within an ion's own shell, which colour many such crystals, are missing.", "The onsets share the error of HSE06's gap. In our tests on 44 magnetic insulators of 3d metals, HSE06 missed the measured gap, mostly an edge of absorption, by 0.7 eV on average, and was usually too wide.", "Coordinates of k are in the reciprocal axes of the conventional cell.", "The remaining notes are on the crystal's structure and ground state.", "In our tests on oxides, the gap in r²SCAN with a U missed measured ones by 0.5 eV on average, and was about as often too wide as too narrow.", "r²SCAN+U can choose the wrong magnetic order, or give one to a crystal that really has none."], "caution": "The crystal's structure or ground state is in some doubt; see the notes after the results.", "values": {"refractive_index_at_long_wavelengths": 2.09, "electronic_permittivity": 4.37, "refractive_index_at_589_nm": 2.15, "refractive_index_at_589_nm_by_polarisation": {"along b": 2.12, "at 38° from a": 2.14, "at 38° from c": 2.18}, "birefringence_at_long_wavelengths": 0.063, "birefringence_at_589_nm": 0.067, "abbe_number": 26, "onset_of_direct_absorption_at_1_per_μm_eV": 4.13, "onset_above_band_gap_eV": 0.19, "onset_of_direct_absorption_at_10_per_μm_eV": 4.58, "direct_absorption_at_589_nm_per_μm": 0, "efficiency_of_an_ideal_solar_cell_0.5_μm_thick_by_direct_absorption_percent": 0.0}, "structure": {"cell": {"a": 18.871, "b": 5.949, "c": 5.132, "beta": 90.56}, "sites": [["Mg", "8f", 0.2292, 0.1405, 0.253], ["Co", "4e", 0, 0.1486, 0.25], ["Nb", "8f", 0.1151, 0.3306, 0.7557], ["O", "8f", 0.0584, 0.1243, 0.9127], ["O", "8f", 0.0703, 0.3898, 0.4186], ["O", "8f", 0.1873, 0.3959, 0.042], ["O", "8f", 0.1904, 0.1453, 0.6146]], "relaxed_in": "r²SCAN+U (U = 2.3 eV on Co)", "starting_structure": "a calculated one from the Materials Project"}, "ground_state": {"method": "r²SCAN+U", "program": "dft", "energy_above_hull_meV_per_atom": 15, "magnetic_order": "ferromagnetic", "kind_of_order_is_decided_in_this_method": false}, "notes_on_the_results": {"notes": ["Every transition is moved up by 0.81 eV, which makes the least direct gap 4.07 eV, as in HSE06. The band gap in HSE06 is 3.94 eV, and without phonons nothing is absorbed between the two.", "The transition across r²SCAN+U's least direct gap, at a point near k = (0.42, 0.03, 0.29), is weak: its Kane energy 2|p|²/m is 0.10 eV, as a mean over polarisations. The first transition at that point whose mean Kane energy is 1 eV or more lies 1.57 eV higher.", "Some polarisation reaches 1 per μm at 4.07 eV, and at 4.25 eV all of them do, a spread of 0.18 eV. The first polarisation lies along b and the last at 15° from a, 90° apart.", "Up to 11 eV, the mean ε₂, smoothed by 0.1 eV, has peaks of 5.4 at 6.5 eV and 5.1 at 9.2 eV.", "The remaining notes are on the crystal's structure and ground state.", "The magnetic order is undecided, since the lowest states are too close to rank with confidence.", "The gap depends on the order: in r²SCAN+U and on the same k-points, another state, with opposed spins and no net moment, has a gap that is 0.09 eV wider."]}, "run_times": {"this_property": ["HSE06 single point with band energies (26 atoms, 25 k-points, bands at 7 k-points, spin-polarised): 2.2 min on 16 vCPUs (Intel Xeon).", "r²SCAN+U single point with independent-particle optics (26 atoms, 160 k-points, 212 bands, k·p interpolation between the k-points, spin-polarised): 1.9 min on 16 vCPUs (AMD EPYC).", "r²SCAN+U single point with independent-particle optics (26 atoms, 160 k-points, 1 k-point for the optics, 68 empty bands, spin-polarised): 92 s on 16 vCPUs (AMD EPYC).", "Together these used 90 vCPU-minutes."]}}